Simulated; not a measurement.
{"formula": "Ca2Pd12Si7", "space_group": "P-3", "property": "relaxed structure and formation energy", "method": {"name": "r²SCAN", "program": "dft", "known_error": "On alloys and other crystals with few anions or none in our tests, it missed measured formation enthalpies by 0.05 eV per atom and volumes by 1.5% on average. Its competing phases and elements may have used any of our builds. Put on one zero, their energies agreed within 0.13 meV per atom in nine of ten, but about one magnetic run in fifty ended in another state."}, "notes": ["A learned potential took the relaxation's first steps, and DFT finished it. No distortion of lower symmetry was looked for, except any that an order of spins or orbitals brings, so the crystal may be unstable against one.", "The hull is built from a list of measured and predicted phases of these elements, in the same method. Most of those were relaxed by a learned potential and then loosely by DFT, which in a few left the potential's cell as it was.", "In our tests the cohesive energies of 22 transition metals missed by 0.4 eV per atom on average, and a compound carries its elements' errors in proportion.", "The states at the Fermi level are averaged over about 0.1 eV.", "A label such as Pd1 counts that element's sites, in the structure's order.", "The formation energy is relative to fcc Ca, fcc Pd (ferromagnetic in r²SCAN, unlike the real metal; the moments lower that metal by about 10 meV per Pd atom) and diamond Si.", "Our list of phases has no other structure of this formula, so none was compared."], "values": {"formation_energy_eV_per_atom": -0.764, "energy_above_hull_meV_per_atom": 0, "cohesive_energy_eV_per_atom": 4.86, "band_gap_eV": 0.0, "states_at_fermi_level_per_eV_per_atom": 0.33, "unenhanced_sommerfeld_coefficient_mJ_per_K2_per_mol_of_atoms": 0.77, "density_g_per_cm3": 7.86, "volume_Å3_per_atom": 15.63, "magnetic_order": "none", "dimensions_of_bonding": 3, "is_polar": false, "nearest_neighbours_Å": {"Pd–Si": 2.43, "Ca–Si": 3.08}, "neighbours": {"Ca": "6 Si at 3.08 Å and 6 Pd at 3.15 Å", "Pd1": "4 Si at 2.46 to 2.51 Å, 5 Pd at 2.82 to 2.88 Å and 2 Ca at 3.15 Å", "Pd2": "4 Si at 2.43 to 2.52 Å and 7 Pd at 2.85 to 2.93 Å", "Si1": "6 Pd at 2.43 Å", "Si2": "7 Pd at 2.46 to 2.52 Å and 2 Ca at 3.08 Å"}, "shortest_distances_of_other_pairs_Å": {"Si–Si": 3.75, "Ca–Ca": 3.78}, "lowest_mixture_of_other_formulas": [{"formula": "CaPd5Si3", "space_group": "Pnma", "share_of_atoms": 0.857, "formation_energy_eV_per_atom": -0.775, "structure_is_by_analogy": true}, {"formula": "Pd2Si", "space_group": "P-62m", "share_of_atoms": 0.143, "formation_energy_eV_per_atom": -0.683, "structure_is_from": "the Materials Project"}], "energy_above_that_mixture_meV_per_atom": -2}, "structure": {"cell": {"a": 10.009, "c": 3.782}, "sites": [["Ca", "2d", "1/3", "2/3", 0.2502], ["Pd", "6g", 0.0616, 0.4407, 0.7493], ["Pd", "6g", 0.1122, 0.2572, 0.2488], ["Si", "1a", 0, 0, 0], ["Si", "6g", 0.1147, 0.7092, 0.7492]], "relaxed_in": "r²SCAN", "before_relaxation": {"source": "a calculated one from the Alexandria database", "space_group": "P-3", "cell": {"a": 10.075, "c": 3.811}, "sites": [["Ca", "2d", "1/3", "2/3", 0.251], ["Pd", "6g", 0.0624, 0.4415, 0.7495], ["Pd", "6g", 0.1123, 0.2571, 0.2498], ["Si", "1a", 0, 0, 0], ["Si", "6g", 0.1152, 0.7092, 0.75]]}}, "notes_on_the_results": {"notes": ["The relaxed crystal is itself among the listed phases, one from Alexandria.", "No lower state came from starting with parallel spins."]}, "run_times": {"relaxation_and_ground_state": ["The learned potential PET-MAD, first guess at the structure, which DFT may not use (21 atoms): 17 s on 4 vCPUs (AMD EPYC).", "r²SCAN single point, 2 runs (21 atoms): 20 s (96 k-points, light settings) and 29 s (36 k-points, spin-polarised) on 4 vCPUs (AMD EPYC).", "r²SCAN single point, 3 runs (21 atoms): from 13 s to 18 s (both of those: 96 k-points, spin-polarised, light settings) on 16 vCPUs (AMD EPYC), summing to 47 s.", "r²SCAN relaxation (21 atoms, 144 k-points, 5 steps): 21 s on 16 vCPUs (AMD EPYC).", "r²SCAN single point with band energies (21 atoms, 176 k-points, bands at 116 k-points): 32 s on 16 vCPUs (AMD EPYC).", "Together these used 31 vCPU-minutes."]}}